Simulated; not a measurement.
{"formula": "SrMg2Ag3", "space_group": "P6/mmm", "property": "optical response and colour of a metal", "method": {"name": "r²SCAN", "program": "dft", "known_error": "In our tests on 21 metals, its reflectance near 633 nm missed the measured one by 4 percentage points in the median, but by 19 to 28 in copper, TiN and AuAl₂, and in an earlier test by 38 in VN."}, "notes": ["The spectrum is that of independent particles, without local fields or spin–orbit coupling. The free electrons' damping isn't calculated, but taken as 0.1 eV. The transitions between bands are smeared by 0.1 eV, and their lifetimes, which would smooth peaks and dips, are left out.", "A reflectance is a flat surface's at normal incidence, and the colour is that of its mirror reflection in daylight. They and ε are means over polarisations. The film is free-standing and has that mean ε, and the sunlight is AM1.5G. The sphere is far smaller than the wavelength, and a value for a range is a mean over photon energy.", "r²SCAN puts the filled d bands of Ag too high, so any transitions from them begin too low, in a true metal by some tenths of an eV.", "The lowest plasmon is taken as the first energy at which ε₁ rises through zero with an ε₂ under 2, or under 5 if that zero is sharp. The strongest peak of energy loss can lie far higher. Over 8 eV ε₁ often grazes zero, so the plasmon can be many eV wide, and another zero could have counted. Its energy hasn't been tested against measurement."], "structure": {"cell": {"a": 5.953, "c": 4.452}, "sites": [["Sr", "1a", 0, 0, 0], ["Mg", "2c", "1/3", "2/3", 0], ["Ag", "3g", 0.5, 0, 0.5]], "relaxed_in": "r²SCAN", "starting_structure": "a calculated one from the Alexandria database"}, "values": {"unscreened_plasma_energy_of_free_electrons_eV": 6.35, "least_unscreened_plasma_energy_over_polarisations_eV": 5.37, "polarisation_of_plasmon_and_onset": "along c", "lowest_plasmon_eV": 8.6, "interband_onset_eV": null, "reflectance_percent": {"450 nm": 64, "550 nm": 85, "633 nm": 88, "650 nm": 88}, "permittivity_at_633_nm": {"ε1": -15, "ε2": 4.4}, "interband_ε2": {"0.5 eV": 45, "0.75 eV": 57, "1 eV": 35, "1.25 eV": 15, "1.5 eV": 10, "2 eV": 3.6, "3 eV": 4.3, "5 eV": 3.4}, "plasmonic_quality_−ε1/ε2_at_633_nm": 3.5, "colour_CIELAB": {"L*": 93, "a*": -3, "b*": 15, "C*": 15}, "sunlight_absorbed_by_an_opaque_piece_percent": 17, "daylight_through_a_10_nm_film_percent": 55, "width_of_hyperbolic_range_eV": 0.0, "absorption_of_a_small_sphere_in_water_um2_per_um3": {"400 to 700 nm": 39, "700 to 1350 nm": 1.8}, "mean_interband_ε2_from_800_to_2500_nm": 33}, "ground_state": {"method": "r²SCAN", "program": "dft", "energy_above_hull_meV_per_atom": 47, "magnetic_order": "none"}, "notes_on_the_results": {"notes": ["The free electrons' plasma energy is 6.35 eV (5.4 across c and 8.0 along c). The plasmon is given for light polarised along c, where the crystal conducts best. That polarisation's ε₁ first rises through zero at 4.65 eV, but with an ε₂ of 2.0 that is too damped to count as a plasmon. With such a loss a zero counts only if its width is under a fifth of its energy, and this one's width is 1.56 eV. The lowest zero that is sharp, or has little loss, is the plasmon at 8.60 eV.", "Up to 8 eV, the mean ε₂ of the transitions between bands has local peaks of 61 at 0.8 eV, 4.3 at 3.0 eV and 3.4 at 5.0 eV. For light polarised along c, the ε₂ of the transitions between bands is already over 1 at 0.3 eV, the lowest energy that is looked at, so no onset is given. But it falls under 1 higher up. Counting only energies below 5 eV, it stays there longest from 1.71 eV, and that stretch ends at 2.67 eV. A clear window, in which it stays under 1 just above the plasmon, is looked for only where the plasmon lies under 5 eV.", "At 633 nm, by axis, ε is −15 + 5.8i across c and −16 + 1.6i along c. Depending on the polarisation, it reflects 84% across c and 95% along c, a contrast of 11 points.", "Between 0.5 and 5 eV, a small sphere of it in water absorbs with its most prominent peak at 3.56 eV, where its cross-section for each volume is 126 μm² per μm³ and ε is −3.0 + 1.9i for the polarisation that absorbs most. The sphere's plasmon needs ε₁ near −3.5 and a small ε₂.", "From 4.66 eV to 5.33 eV, ε₁ is negative for one polarisation and positive for another, and that is the widest of several such stretches. But to count as hyperbolic it has to be larger in size than ε₂ in both, and no such range is 0.05 eV wide. Within that stretch it comes nearest at 4.84 eV, where ε is −0.90 + 4.0i across c and 0.37 + 2.5i along c."]}, "run_times": {"this_property": ["r²SCAN single point with independent-particle optics (6 atoms, 640 k-points, 89 bands, k·p interpolation between the k-points): 54 s on 4 vCPUs (AMD EPYC)."]}}